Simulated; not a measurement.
{"formula": "C17H14Cl2O4", "space_group": "P-1", "property": "effective masses", "method": {"name": "r²SCAN+rVV10 without spin–orbit coupling or phonons, as the bare bands' conductivity masses, averaged over each edge's carriers at 300 K", "program": "The DFT code and BoltzTraP2 26.3.1"}, "notes": ["A carrier's mass is the harmonic mean over directions.", "The distance to the next band is the least at one k-point, among the states within 0.1 eV of the edge.", "A density-of-states mass gives the effective density of states at 300 K, and can lie under the conductivity mass where a band isn't parabolic.", "Values are capped at 50 mₑ. A heavier mass is only rough, and the interpolation's noise can make it far too light.", "Coordinates of k are in the reciprocal axes of the conventional cell.", "The remaining notes are on the crystal's structure and ground state.", "In a crystal of molecules, the gap in r²SCAN+rVV10 was typically 35 to 45% narrower than by G₀W₀ in our tests."], "values": {"electron_mass_mₑ": 6.5, "electron_masses_by_direction_mₑ": {"at 20° from a": 2.8, "at 15° from b": 9.5, "normal to the ab plane": "over 50"}, "electron_density_of_states_mass_mₑ": 7.6, "effective_density_of_conduction_states_at_300_K_per_cm3": 5.3e+20, "conduction_bottom_at": "near k = (0.13, 0.27, 0.18)", "distance_to_the_next_conduction_band_eV": 0.04, "hole_mass_mₑ": 29, "hole_masses_by_direction_mₑ": {"at 16° from b": 14, "at 22° from a": 36, "at 2° from the normal to the ab plane": "over 50"}, "hole_density_of_states_mass_mₑ": 11, "effective_density_of_valence_states_at_300_K_per_cm3": 9.5e+20, "valence_top_at": "zone-boundary point k = (0.5, 0, −0.5)", "distance_to_the_next_valence_band_eV": 0.0}, "structure": {"cell": {"a": 8.158, "b": 8.243, "c": 11.901, "alpha": 96.17, "beta": 105.11, "gamma": 95.36}, "sites": [["C", "2i", 0.0209, 0.2904, 0.3509], ["C", "2i", 0.0356, 0.458, 0.347], ["C", "2i", 0.1227, 0.8358, 0.5289], ["C", "2i", 0.1413, 0.1943, 0.3288], ["C", "2i", 0.1582, 0.0864, 0.9469], ["C", "2i", 0.1761, 0.53, 0.3168], ["C", "2i", 0.1903, 0.6849, 0.9854], ["C", "2i", 0.2509, 0.5833, 0.0686], ["C", "2i", 0.2663, 0.8462, 0.0039], ["C", "2i", 0.281, 0.2692, 0.299], ["C", "2i", 0.2992, 0.4367, 0.2904], ["C", "2i", 0.3848, 0.6412, 0.1695], ["C", "2i", 0.4001, 0.9079, 0.1016], ["C", "2i", 0.4212, 0.3906, 0.6299], ["C", "2i", 0.4501, 0.5222, 0.2563], ["C", "2i", 0.4581, 0.8043, 0.1844], ["C", "2i", 0.4582, 0.5993, 0.805], ["H", "2i", 0.0621, 0.4709, 0.635], ["H", "2i", 0.0861, 0.6409, 0.9075], ["H", "2i", 0.1243, 0.0633, 0.3321], ["H", "2i", 0.1879, 0.6607, 0.3108], ["H", "2i", 0.1922, 0.4564, 0.0548], ["H", "2i", 0.3075, 0.329, 0.6471], ["H", "2i", 0.3731, 0.1927, 0.2789], ["H", "2i", 0.3562, 0.5305, 0.8308], ["H", "2i", 0.3802, 0.4811, 0.5711], ["H", "2i", 0.3999, 0.6842, 0.7467], ["H", "2i", 0.4587, 0.0342, 0.1135], ["H", "2i", 0.4372, 0.1466, 0.7394], ["H", "2i", 0.4545, 0.3302, 0.1156], ["H", "2i", 0.4777, 0.2994, 0.5835], ["O", "2i", 0.0016, 0.8295, 0.4464], ["O", "2i", 0.1325, 0.7842, 0.6315], ["O", "2i", 0.1473, 0.1406, 0.0411], ["O", "2i", 0.2089, 0.9443, 0.9146], ["Cl", "2i", 0.1067, 0.1915, 0.8244], ["Cl", "2i", 0.3302, 0.9189, 0.5302]], "relaxed_in": "r²SCAN+rVV10", "starting_structure": "a measured one from the Crystallography Open Database"}, "ground_state": {"method": "r²SCAN+rVV10", "program": "dft", "energy_above_hull_meV_per_atom": 235, "magnetic_order": "none"}, "notes_on_the_results": {"notes": ["Electrons, whose edge lies at a point near k = (0.13, 0.27, 0.18): 2.83 mₑ at 20° from a, 9.54 at 15° from b and 210 normal to the ab plane, with a harmonic mean of 6.48. Their density-of-states mass, with all bands and valleys, is 7.60 mₑ. At the edge's own wavevector, the next band lies 0.16 eV higher. Among the states within 0.1 eV of the edge, that vertical distance falls to about 0.04 eV.", "Holes, whose edge lies at the zone-boundary point k = (0.5, 0, −0.5): 13.5 mₑ at 16° from b, 36.3 at 22° from a and 280 at 2° from the normal to the ab plane, with a harmonic mean of 28.6. Their density-of-states mass, with all bands and valleys, is 11.3 mₑ. At the edge's own wavevector, the next band lies 0.06 eV lower. Among the states within 0.1 eV of the edge, that vertical distance falls to zero."], "on_the_method": {"known_error": "We have no test on crystals of molecules or on bands as narrow as its electrons' and holes', whose masses depend strongly on the functional, and whose real carriers often hop as small polarons."}}, "run_times": {"this_property": ["r²SCAN+rVV10 single point with band energies, 6 runs (74 atoms, 12 k-points): from 15 s (bands at 7 k-points) to 72 s (bands at 286 k-points) on 16 vCPUs, summing to 4.1 min.", "BoltzTraP2, band interpolation and Boltzmann transport (74 atoms, 10 bands, 291 irreducible k-points): 4 s on 4 vCPUs (AMD EPYC).", "Together these used 66 vCPU-minutes."]}}